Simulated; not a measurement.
{"formula": "Rb6BrF5", "space_group": "C2/m", "property": "band gap", "method": {"name": "HSE06, without phonons or spin–orbit coupling, but for the values that name the coupling", "program": "dft"}, "notes": ["The change that spin–orbit coupling makes to the gap is from HSE06 made self-consistent with it."], "values": {"band_gap_eV": 6.31, "gap_type": "direct", "valence_top_at": "Γ", "conduction_bottom_at": "Γ", "least_direct_gap_eV": 6.31, "band_gap_with_spin_orbit_eV": 6.19, "least_direct_gap_with_spin_orbit_eV": 6.19}, "structure": {"cell": {"a": 7.187, "b": 12.334, "c": 7.127, "beta": 110.05}, "sites": [["Rb", "4i", 0.2717, 0, 0.7232], ["Rb", "8j", 0.2206, 0.3138, 0.7403], ["Br", "2a", 0, 0, 0], ["F", "2d", 0, 0.5, 0.5], ["F", "4g", 0, 0.3306, 0], ["F", "4h", 0, 0.159, 0.5]], "relaxed_in": "r²SCAN+rVV10", "starting_structure": "a calculated one from the Alexandria database"}, "ground_state": {"method": "r²SCAN+rVV10", "program": "dft", "energy_above_hull_meV_per_atom": 56, "band_gap_eV": 5.45, "magnetic_order": "none"}, "notes_on_the_results": {"on_the_method": {"known_error": "In our tests on 19 halides to which it gave over 6 eV, HSE06 was 2 eV narrower than the measured gap on average."}}, "run_times": {"this_property": ["HSE06 single point with band energies, 2 runs (12 atoms): 19 s (18 k-points, bands at 6 k-points) and 57 s (3×3×3 k-mesh, bands at 7 k-points) on 16 vCPUs (Intel Xeon).", "r²SCAN+SOC single point with band energies (12 atoms, 3×3×3 k-mesh, with a search for the band edges over many further k-points): 12 s on 16 vCPUs (Intel Xeon).", "HSE06+SOC single point (12 atoms, 18 k-points): 78 s on 16 vCPUs (Intel Xeon).", "r²SCAN single point, 2 runs (12 atoms): 12 s (36 k-points) and 23 s (135 k-points) on 4 vCPUs (Intel Xeon).", "r²SCAN single point with band energies (12 atoms, 36 k-points, bands at 83 k-points): 11 s on 16 vCPUs (Intel Xeon).", "r²SCAN single point with band energies (12 atoms, 36 k-points, bands at 39 k-points): 21 s on 4 vCPUs (Intel Xeon).", "Together these used 51 vCPU-minutes."]}}